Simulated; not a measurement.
{"formula": "In2Bi", "space_group": "Cmcm", "property": "plasma frequency and Fermi velocity", "method": {"name": "r²SCAN+rVV10", "program": "The DFT code and BoltzTraP2 26.3.1", "known_error": "In our tests on 28 metals, its plasma frequencies missed the measured ones by 13% in the median and were mostly too high, most of all in the magnets Fe and FeSn, at 1.7 and 2.6 times the measured."}, "notes": ["BoltzTraP2 interpolated the bands from 1392 irreducible k-points. The sums over the Fermi surface are at 300 K, without spin–orbit coupling. The plasma frequency is Drude's, unscreened. All electrons are taken to have one mean free path λ, which isn't calculated. Correlations that make electrons heavier are left out."], "structure": {"cell": {"a": 5.599, "b": 9.853, "c": 6.188}, "sites": [["In", "4c", 0, 0.0018, 0.25], ["In", "4c", 0, 0.6663, 0.25], ["Bi", "4c", 0, 0.3336, 0.25]], "relaxed_in": "r²SCAN+rVV10", "starting_structure": "a calculated one from the Alexandria database"}, "values": {"plasma_frequency_eV": 7.03, "rms_fermi_velocity_1e5_m_per_s": 10.7, "resistivity_times_mean_free_path_1e-16_ohm_m2": 11.5, "lowest_plasma_frequency_eV": 6.6, "highest_plasma_frequency_eV": 7.77, "resistivity_times_mean_free_path_along_best_axis_1e-16_ohm_m2": 9.67, "resistivity_times_mean_free_path_along_worst_axis_1e-16_ohm_m2": 12.7}, "ground_state": {"method": "r²SCAN+rVV10", "program": "dft", "energy_above_hull_meV_per_atom": 23, "magnetic_order": "none"}, "notes_on_the_results": {"notes": ["The plasma frequency is 7.77 eV along c, 6.66 along b and 6.60 along a, with a root mean square of 7.03. On their own k-mesh, these sums have 0.47 states per eV and atom at the Fermi level.", "The resistivity times λ is 9.67 × 10⁻¹⁶ Ω m² along c, 12.5 along b and 12.7 along a, with a harmonic mean of 11.5.", "The remaining notes are on the crystal's structure and ground state.", "The crystal's relaxation began in space group Pnma with 12 atoms in the primitive cell, and ended within 0.03 Å of the higher symmetry of space group Cmcm."]}, "run_times": {"this_property": ["r²SCAN+rVV10 single point with band energies (6 atoms, 300 k-points, bands at 90 k-points): 38 s on 4 vCPUs (Intel Xeon).", "r²SCAN+rVV10 single point with band energies, 6 runs (6 atoms, 300 k-points): from 10 s (bands at 215 k-points) to 37 s (bands at 1,392 k-points) on 16 vCPUs, summing to 1.8 min.", "BoltzTraP2, band interpolation and Boltzmann transport, 4 runs (6 atoms, 8 bands): from 11 s (90 irreducible k-points) to 30 s (558 irreducible k-points) on 4 vCPUs (AMD EPYC), summing to 84 s.", "Together these used 37 vCPU-minutes."]}}